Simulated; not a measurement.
{"formula": "Bi4Sb2S9", "space_group": "C2/c", "property": "infrared spectrum", "method": {"name": "r²SCAN+rVV10, from the harmonic vibrations at Γ and the Born charges, with the response to a field in r²SCAN", "program": "dft", "known_error": "In our tests of r²SCAN on 200 measured infrared and Raman lines of 41 crystals, half of the frequencies were within 1.6% and nine in ten within 7%, soft ones worst, but no intensity was compared with a measurement."}, "notes": ["By symmetry, the optical modes are 22Ag + 23Bg, seen in Raman spectra alone; and 21Au + 21Bu, seen in infrared spectra alone.", "Only a few kinds of bond are examined in naming a mode's motion, so it may also stretch others.", "The lines are at their harmonic, transverse frequencies. Stability away from Γ wasn't calculated. Intensities are areas, averaged over directions and for a mole of the formula as it's written. A relative one has the largest as 100, and is null where symmetry forbids the line. Brackets give the direction of the field that is absorbed. Only the main shares of the kinetic energy are given.", "The values leave out spin–orbit coupling.", "The remaining notes are on the crystal's structure and ground state.", "Without spin–orbit coupling, the gap in r²SCAN+rVV10 of a compound of Pb, Bi or Po can be far wider than the real one, as it is in PbTe and Bi₂Te₃.", "With spin–orbit coupling a gap in r²SCAN+rVV10 is usually too narrow, so it needn't be nearer the real one than the gap without."], "caution": "The crystal's structure or ground state is in some doubt; see the notes after the results.", "values": {"infrared_active_lines": 42, "strongest_line_cm-1": 183, "its_intensity_km_per_mol": 2689, "total_intensity_km_per_mol": 11846, "highest_polar_longitudinal_frequency_cm-1": 315, "lines": [{"frequency_cm-1": 24, "symmetry": "Au (∥ b)", "relative_intensity": 0, "raman_active": false, "kinetic_energy": "Bi 77%, S 17%"}, {"frequency_cm-1": 24, "symmetry": "Bg", "relative_intensity": null, "raman_active": true, "kinetic_energy": "Bi 48%, Sb 31%, S 21%"}, {"frequency_cm-1": 25, "symmetry": "Bu (⊥ b)", "relative_intensity": 0, "raman_active": false, "kinetic_energy": "Bi 72%, S 18%"}, {"frequency_cm-1": 26, "symmetry": "Ag", "relative_intensity": null, "raman_active": true, "kinetic_energy": "Bi 59%, Sb 21%, S 20%"}, {"frequency_cm-1": 33, "symmetry": "Au (∥ b)", "relative_intensity": 0, "raman_active": false, "kinetic_energy": "Bi 77%, S 19%"}, {"frequency_cm-1": 36, "symmetry": "Bg", "relative_intensity": null, "raman_active": true, "kinetic_energy": "Bi 43%, S 29%, Sb 28%"}, {"frequency_cm-1": 38, "symmetry": "Bu (⊥ b)", "relative_intensity": 0, "raman_active": false, "kinetic_energy": "Bi 70%, S 15%"}, {"frequency_cm-1": 39, "symmetry": "Ag", "relative_intensity": null, "raman_active": true, "kinetic_energy": "Bi 76%, S 17%"}, {"frequency_cm-1": 42, "symmetry": "Bg", "relative_intensity": null, "raman_active": true, "kinetic_energy": "Bi 86%"}, {"frequency_cm-1": 43, "symmetry": "Au (∥ b)", "relative_intensity": 2, "raman_active": false, "kinetic_energy": "Bi 84%"}, {"frequency_cm-1": 43, "symmetry": "Ag", "relative_intensity": null, "raman_active": true, "kinetic_energy": "Bi 67%, Sb 24%"}, {"frequency_cm-1": 46, "symmetry": "Bu (⊥ b)", "relative_intensity": 0, "raman_active": false, "kinetic_energy": "Bi 50%, Sb 34%, S 15%"}, {"frequency_cm-1": 47, "symmetry": "Au (∥ b)", "relative_intensity": 4, "raman_active": false, "kinetic_energy": "Bi 73%, Sb 18%"}, {"frequency_cm-1": 54, "symmetry": "Bg", "relative_intensity": null, "raman_active": true, "kinetic_energy": "Sb 61%, Bi 27%"}, {"frequency_cm-1": 57, "symmetry": "Bu (⊥ b)", "relative_intensity": 7, "raman_active": false, "kinetic_energy": "Bi 54%, Sb 24%, S 22%"}, {"frequency_cm-1": 57, "symmetry": "Bg", "relative_intensity": null, "raman_active": true, "kinetic_energy": "Bi 64%, Sb 30%"}, {"frequency_cm-1": 62, "symmetry": "Ag", "relative_intensity": null, "raman_active": true, "kinetic_energy": "Bi 81%"}, {"frequency_cm-1": 68, "symmetry": "Bg", "relative_intensity": null, "raman_active": true, "kinetic_energy": "Bi 74%"}, {"frequency_cm-1": 69, "symmetry": "Bu (⊥ b)", "relative_intensity": 3, "raman_active": false, "kinetic_energy": "Sb 44%, Bi 42%"}, {"frequency_cm-1": 70, "symmetry": "Ag", "relative_intensity": null, "raman_active": true, "kinetic_energy": "Bi 62%, Sb 27%"}, {"frequency_cm-1": 78, "symmetry": "Au (∥ b)", "relative_intensity": 0, "raman_active": false, "kinetic_energy": "Bi 45%, Sb 34%, S 20%"}, {"frequency_cm-1": 80, "symmetry": "Ag", "relative_intensity": null, "raman_active": true, "kinetic_energy": "Bi 82%"}, {"frequency_cm-1": 81, "symmetry": "Bg", "relative_intensity": null, "raman_active": true, "kinetic_energy": "Bi 85%"}, {"frequency_cm-1": 96, "symmetry": "Au (∥ b)", "relative_intensity": 0, "raman_active": false, "kinetic_energy": "Bi 41%, Sb 33%, S 26%"}, {"frequency_cm-1": 97, "symmetry": "Ag", "relative_intensity": null, "raman_active": true, "kinetic_energy": "Bi 57%, S 28%, Sb 15%"}, {"frequency_cm-1": 98, "symmetry": "Bg", "relative_intensity": null, "raman_active": true, "kinetic_energy": "Bi 79%"}, {"frequency_cm-1": 99, "symmetry": "Bu (⊥ b)", "relative_intensity": 7, "raman_active": false, "kinetic_energy": "Bi 61%, S 25%"}, {"frequency_cm-1": 104, "symmetry": "Au (∥ b)", "relative_intensity": 7, "raman_active": false, "kinetic_energy": "S 58%, Sb 31%"}, {"frequency_cm-1": 105, "symmetry": "Bg", "relative_intensity": null, "raman_active": true, "kinetic_energy": "S 76%"}, {"frequency_cm-1": 106, "symmetry": "Bu (⊥ b)", "relative_intensity": 4, "raman_active": false, "kinetic_energy": "S 57%, Sb 26%, Bi 18%"}, {"frequency_cm-1": 107, "symmetry": "Ag", "relative_intensity": null, "raman_active": true, "kinetic_energy": "S 43%, Sb 33%, Bi 24%"}, {"frequency_cm-1": 114, "symmetry": "Au (∥ b)", "relative_intensity": 0, "raman_active": false, "kinetic_energy": "S 60%, Bi 23%, Sb 17%"}, {"frequency_cm-1": 115, "symmetry": "Ag", "relative_intensity": null, "raman_active": true, "kinetic_energy": "S 79%"}, {"frequency_cm-1": 116, "symmetry": "Bg", "relative_intensity": null, "raman_active": true, "kinetic_energy": "Sb 43%, S 33%, Bi 24%"}, {"frequency_cm-1": 117, "symmetry": "Bu (⊥ b)", "relative_intensity": 25, "raman_active": false, "kinetic_energy": "S 57%, Bi 29%"}, {"frequency_cm-1": 118, "symmetry": "Au (∥ b)", "relative_intensity": 0, "raman_active": false, "kinetic_energy": "Sb 41%, Bi 32%, S 27%"}, {"frequency_cm-1": 119, "symmetry": "Bu (⊥ b)", "relative_intensity": 1, "raman_active": false, "kinetic_energy": "S 58%, Sb 27%"}, {"frequency_cm-1": 120, "symmetry": "Ag", "relative_intensity": null, "raman_active": true, "kinetic_energy": "Sb 50%, Bi 33%, S 18%"}, {"frequency_cm-1": 124, "symmetry": "Bg", "relative_intensity": null, "raman_active": true, "kinetic_energy": "S 69%, Sb 23%"}, {"frequency_cm-1": 132, "symmetry": "Au (∥ b)", "relative_intensity": 3, "raman_active": false, "kinetic_energy": "S 56%, Sb 25%, Bi 19%"}, {"frequency_cm-1": 132, "symmetry": "Bu (⊥ b)", "relative_intensity": 4, "raman_active": false, "kinetic_energy": "S 67%, Bi 21%"}, {"frequency_cm-1": 136, "symmetry": "Ag", "relative_intensity": null, "raman_active": true, "kinetic_energy": "S 71%, Sb 25%"}, {"frequency_cm-1": 139, "symmetry": "Bg", "relative_intensity": null, "raman_active": true, "kinetic_energy": "S 81%, Bi 17%"}, {"frequency_cm-1": 140, "symmetry": "Ag", "relative_intensity": null, "raman_active": true, "kinetic_energy": "S 60%, Sb 21%, Bi 18%"}, {"frequency_cm-1": 145, "symmetry": "Au (∥ b)", "relative_intensity": 2, "raman_active": false, "kinetic_energy": "S 66%, Sb 25%"}, {"frequency_cm-1": 152, "symmetry": "Bu (⊥ b)", "relative_intensity": 75, "raman_active": false, "kinetic_energy": "S 84%", "motion": "stretches Bi–S"}, {"frequency_cm-1": 155, "symmetry": "Bg", "relative_intensity": null, "raman_active": true, "kinetic_energy": "S 95%"}, {"frequency_cm-1": 159, "symmetry": "Ag", "relative_intensity": null, "raman_active": true, "kinetic_energy": "S 89%"}, {"frequency_cm-1": 166, "symmetry": "Au (∥ b)", "relative_intensity": 8, "raman_active": false, "kinetic_energy": "S 88%", "motion": "stretches Bi–S"}, {"frequency_cm-1": 168, "symmetry": "Bu (⊥ b)", "relative_intensity": 13, "raman_active": false, "kinetic_energy": "S 90%"}, {"frequency_cm-1": 174, "symmetry": "Bg", "relative_intensity": null, "raman_active": true, "kinetic_energy": "S 88%"}, {"frequency_cm-1": 183, "symmetry": "Au (∥ b)", "relative_intensity": 100, "raman_active": false, "kinetic_energy": "S 83%", "motion": "stretches Bi–S"}, {"frequency_cm-1": 187, "symmetry": "Bu (⊥ b)", "relative_intensity": 78, "raman_active": false, "kinetic_energy": "S 89%"}, {"frequency_cm-1": 198, "symmetry": "Bu (⊥ b)", "relative_intensity": 6, "raman_active": false, "kinetic_energy": "S 93%", "motion": "stretches Bi–S"}, {"frequency_cm-1": 206, "symmetry": "Bg", "relative_intensity": null, "raman_active": true, "kinetic_energy": "S 97%", "motion": "stretches Bi–S"}, {"frequency_cm-1": 208, "symmetry": "Ag", "relative_intensity": null, "raman_active": true, "kinetic_energy": "S 97%", "motion": "stretches Bi–S"}, {"frequency_cm-1": 220, "symmetry": "Ag", "relative_intensity": null, "raman_active": true, "kinetic_energy": "S 92%", "motion": "stretches Bi–S"}, {"frequency_cm-1": 220, "symmetry": "Bg", "relative_intensity": null, "raman_active": true, "kinetic_energy": "S 97%", "motion": "stretches Bi–S"}, {"frequency_cm-1": 225, "symmetry": "Ag", "relative_intensity": null, "raman_active": true, "kinetic_energy": "S 97%", "motion": "stretches Bi–S"}, {"frequency_cm-1": 225, "symmetry": "Au (∥ b)", "relative_intensity": 1, "raman_active": false, "kinetic_energy": "S 96%", "motion": "stretches Bi–S"}, {"frequency_cm-1": 230, "symmetry": "Bu (⊥ b)", "relative_intensity": 6, "raman_active": false, "kinetic_energy": "S 95%", "motion": "stretches Bi–S"}, {"frequency_cm-1": 234, "symmetry": "Au (∥ b)", "relative_intensity": 0, "raman_active": false, "kinetic_energy": "S 93%", "motion": "stretches Bi–S"}, {"frequency_cm-1": 235, "symmetry": "Bu (⊥ b)", "relative_intensity": 41, "raman_active": false, "kinetic_energy": "S 92%", "motion": "stretches Bi–S"}, {"frequency_cm-1": 240, "symmetry": "Bg", "relative_intensity": null, "raman_active": true, "kinetic_energy": "S 95%", "motion": "stretches Bi–S"}, {"frequency_cm-1": 241, "symmetry": "Au (∥ b)", "relative_intensity": 7, "raman_active": false, "kinetic_energy": "S 95%", "motion": "stretches Bi–S"}, {"frequency_cm-1": 243, "symmetry": "Bu (⊥ b)", "relative_intensity": 13, "raman_active": false, "kinetic_energy": "S 96%", "motion": "stretches Bi–S"}, {"frequency_cm-1": 243, "symmetry": "Ag", "relative_intensity": null, "raman_active": true, "kinetic_energy": "S 95%", "motion": "stretches Bi–S"}, {"frequency_cm-1": 244, "symmetry": "Bg", "relative_intensity": null, "raman_active": true, "kinetic_energy": "S 95%", "motion": "stretches Bi–S"}, {"frequency_cm-1": 251, "symmetry": "Ag", "relative_intensity": null, "raman_active": true, "kinetic_energy": "S 94%", "motion": "stretches Bi–S"}, {"frequency_cm-1": 252, "symmetry": "Bg", "relative_intensity": null, "raman_active": true, "kinetic_energy": "S 95%", "motion": "stretches Bi–S"}, {"frequency_cm-1": 260, "symmetry": "Bu (⊥ b)", "relative_intensity": 2, "raman_active": false, "kinetic_energy": "S 95%", "motion": "stretches Bi–S"}, {"frequency_cm-1": 262, "symmetry": "Bg", "relative_intensity": null, "raman_active": true, "kinetic_energy": "S 94%", "motion": "stretches Bi–S"}, {"frequency_cm-1": 267, "symmetry": "Ag", "relative_intensity": null, "raman_active": true, "kinetic_energy": "S 92%", "motion": "stretches Bi–S"}, {"frequency_cm-1": 269, "symmetry": "Au (∥ b)", "relative_intensity": 3, "raman_active": false, "kinetic_energy": "S 92%", "motion": "stretches Bi–S"}, {"frequency_cm-1": 274, "symmetry": "Au (∥ b)", "relative_intensity": 4, "raman_active": false, "kinetic_energy": "S 92%", "motion": "stretches Bi–S"}, {"frequency_cm-1": 274, "symmetry": "Bg", "relative_intensity": null, "raman_active": true, "kinetic_energy": "S 93%", "motion": "stretches Bi–S"}, {"frequency_cm-1": 275, "symmetry": "Bu (⊥ b)", "relative_intensity": 2, "raman_active": false, "kinetic_energy": "S 90%", "motion": "stretches Bi–S"}, {"frequency_cm-1": 277, "symmetry": "Au (∥ b)", "relative_intensity": 0, "raman_active": false, "kinetic_energy": "S 93%", "motion": "stretches Bi–S"}, {"frequency_cm-1": 277, "symmetry": "Ag", "relative_intensity": null, "raman_active": true, "kinetic_energy": "S 94%", "motion": "stretches Bi–S"}, {"frequency_cm-1": 292, "symmetry": "Bu (⊥ b)", "relative_intensity": 0, "raman_active": false, "kinetic_energy": "S 94%", "motion": "stretches Bi–S"}, {"frequency_cm-1": 294, "symmetry": "Au (∥ b)", "relative_intensity": 1, "raman_active": false, "kinetic_energy": "S 88%", "motion": "stretches Bi–S"}, {"frequency_cm-1": 300, "symmetry": "Bg", "relative_intensity": null, "raman_active": true, "kinetic_energy": "S 84%", "motion": "stretches Bi–S and Sb–S"}, {"frequency_cm-1": 302, "symmetry": "Ag", "relative_intensity": null, "raman_active": true, "kinetic_energy": "S 91%", "motion": "stretches Bi–S and Sb–S"}, {"frequency_cm-1": 305, "symmetry": "Bu (⊥ b)", "relative_intensity": 3, "raman_active": false, "kinetic_energy": "S 91%", "motion": "stretches Bi–S and Sb–S"}, {"frequency_cm-1": 306, "symmetry": "Ag", "relative_intensity": null, "raman_active": true, "kinetic_energy": "S 91%", "motion": "stretches Bi–S"}, {"frequency_cm-1": 308, "symmetry": "Au (∥ b)", "relative_intensity": 4, "raman_active": false, "kinetic_energy": "S 92%", "motion": "stretches Bi–S"}, {"frequency_cm-1": 310, "symmetry": "Bg", "relative_intensity": null, "raman_active": true, "kinetic_energy": "S 94%", "motion": "stretches Bi–S"}]}, "structure": {"cell": {"a": 11.401, "b": 7.698, "c": 18.958, "beta": 88.01}, "sites": [["Bi", "8f", 0.166, 0.0097, 0.4803], ["Bi", "8f", 0.163, 0.0125, 0.6793], ["Sb", "8f", 0.0095, 0.5002, 0.8457], ["S", "4e", 0, 0.7368, 0.25], ["S", "8f", 0.0174, 0.1599, 0.0731], ["S", "8f", 0.1506, 0.3332, 0.2657], ["S", "8f", 0.1582, 0.2522, 0.5791], ["S", "8f", 0.1767, 0.3496, 0.9035]], "relaxed_in": "r²SCAN+rVV10", "starting_structure": "a calculated one from the Alexandria database"}, "ground_state": {"method": "r²SCAN+rVV10", "program": "dft", "energy_above_hull_meV_per_atom": 75, "magnetic_order": "none"}, "notes_on_the_results": {"notes": ["The Born charges, as means over directions and each element's atoms, are 4.70 for Bi, 4.44 for Sb and −3.07 for S. A line's dipole needn't follow from the mean Born charges, since their principal values run from 3.67 to 5.55 for Bi and from −4.51 to −0.75 for S.", "The remaining notes are on the crystal's structure and ground state.", "The ground state's band edges weren't searched for again with spin–orbit coupling, so its gap with that may be too wide."]}, "run_times": {"this_property": ["r²SCAN+rVV10 finite-difference Γ-point phonons with their ground state (30 atoms, 24 k-points): 7.8 min on 16 vCPUs (AMD EPYC).", "r²SCAN DFPT permittivity and Born charges with their ground state (30 atoms, 24 k-points, further k-points of its own for the field's response): 10 s on one H100 GPU.", "Together these used 2.1 vCPU-hours and 10 s of an H100."]}}